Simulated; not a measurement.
{"formula": "K3TlU2Te6", "space_group": "C2/m", "property": "relaxed structure and formation energy", "method": {"name": "r²SCAN+rVV10", "program": "dft", "known_error": "On compounds of Pa to Cm in our tests, with or without rVV10, it missed over 50 measured formation enthalpies by 0.07 to 0.08 eV per atom and 147 volumes by 2.2% on average. Its competing phases and elements may have used any of our builds. Put on one zero, their energies agreed within 0.13 meV per atom in nine of ten, but about one magnetic run in fifty ended in another state."}, "notes": ["A learned potential took the relaxation's first steps, and DFT finished it. No distortion of lower symmetry was looked for, except any that an order of spins or orbitals brings, so the crystal may be unstable against one.", "The values with spin–orbit coupling rest on a further run, with no atom moved and the spins started along c. All the others leave it out. With Pa to Cm we haven't tested the coupling's effect on the formation energy against measurement, and it can differ much between functionals and between programs.", "The hull is built from a list of measured and predicted phases of these elements, in the same method. Most of those were relaxed by a learned potential and then loosely by DFT, which in a few left the potential's cell as it was.", "In our tests the cohesive energies of Th to Cm missed by up to 1 eV per atom.", "Without spin–orbit coupling, which lowers free atoms of Tl, Pb, Bi and Po, the cohesive energy is too high.", "A label such as K1 counts that element's sites, in the structure's order.", "The formation energy is relative to bcc K, hcp Tl, α-U and trigonal Te.", "Our list of phases has no other structure of this formula, so none was compared.", "A partly filled 5f shell has several states in r²SCAN, and a calculation can end in one that is up to 0.1 eV per atom above the lowest, with another gap and another ranking of the magnetic orders.", "The moments on uranium are the spins alone, without the orbital moment, which opposes the spin and is usually as large or larger. The real moments on uranium, and their order, may be quite different, or they may vanish.", "Uranium has no stable isotope, so this crystal is radioactive.", "Its gap is called direct or indirect in the zone of the magnetic cell, which is twice as large as the crystal's primitive cell and folds its bands.", "r²SCAN+rVV10 can choose the wrong magnetic order, or give one to a crystal that really has none."], "caution": "Some of these results are doubtful; see the notes after them.", "structure": {"cell": {"a": 20.557, "b": 4.596, "c": 9.747, "beta": 103.91}, "sites": [["K", "2a", 0, 0, 0], ["K", "4i", 0.3462, 0, 0.6601], ["Tl", "2c", 0, 0, 0.5], ["U", "4i", 0.3321, 0, 0.1665], ["Te", "4i", 0.1723, 0, 0.6252], ["Te", "4i", 0.1759, 0, 0.0627], ["Te", "4i", 0.4782, 0, 0.2408]], "relaxed_in": "r²SCAN+rVV10", "before_relaxation": {"source": "a calculated one from the Alexandria database", "space_group": "C2/m", "cell": {"a": 20.839, "b": 4.572, "c": 9.963, "beta": 104.56}, "sites": [["K", "2a", 0, 0, 0], ["K", "4i", 0.346, 0, 0.6589], ["Tl", "2c", 0, 0, 0.5], ["U", "4i", 0.3317, 0, 0.1631], ["Te", "4i", 0.1727, 0, 0.632], ["Te", "4i", 0.1766, 0, 0.058], ["Te", "4i", 0.4769, 0, 0.2402]]}}, "values": {"formation_energy_eV_per_atom": -1.072, "energy_above_hull_meV_per_atom": 24, "cohesive_energy_eV_per_atom": 3.75, "band_gap_eV": 0.49, "gap_is_direct": false, "least_direct_gap_eV": 0.52, "density_g_per_cm3": 5.81, "volume_Å3_per_atom": 37.24, "magnetic_order": "antiferromagnetic", "kind_of_order_is_decided_in_this_method": true, "net_moment_μB_per_formula_unit": 0.0, "formation_energy_with_spin_orbit_eV_per_atom": -1.061, "band_gap_with_spin_orbit_eV": 0.43, "dimensions_of_bonding": 3, "is_polar": false, "nearest_neighbours_Å": {"U–Te": 2.92, "Tl–Te": 3.36, "K–Te": 3.39}, "neighbours": {"K1": "6 Te (4 at 3.39 and 2 at 3.52 Å) [KTe₆ octahedron, angles 80 to 100°]", "K2": "6 Te at 3.50 to 3.66 Å [KTe₆ octahedron, angles 77 to 99°]", "Tl": "6 Te (4 at 3.36 and 2 at 3.46 Å) [TlTe₆ octahedron, angles 78 to 102°]", "U": "6 Te at 2.92 to 3.18 Å [UTe₆ octahedron, angles 84 to 96°]", "Te1": "2 U at 3.08 Å (96° apart), 1 Tl at 3.46 Å and 3 K (1 at 3.51 and 2 at 3.56 Å)", "Te2": "3 U (1 at 3.13 and 2 at 3.18 Å) and 3 K (1 at 3.52 and 2 at 3.66 Å)", "Te3": "1 U at 2.92 Å, 2 Tl at 3.36 Å and 3 K (2 at 3.39 and 1 at 3.50 Å)"}, "lowest_mixture_of_other_formulas": [{"formula": "K2UTe3", "space_group": "C2/m", "share_of_atoms": 0.75, "formation_energy_eV_per_atom": -1.228, "structure_is_from": "the Materials Project"}, {"formula": "Tl2UTe3", "space_group": "C2/m", "share_of_atoms": 0.25, "formation_energy_eV_per_atom": -0.7, "structure_is_from": "Alexandria"}], "energy_above_that_mixture_meV_per_atom": 24}, "notes_on_the_results": {"notes": ["Through its 6 Te, Tl shares edges with 2 Tl and 4 U. Through its 6 Te, U shares edges with 2 Tl and 4 U. That count leaves out K.", "In its magnetic order, a distortion strains the crystal by up to 0.4% and shifts atoms by up to 0.01 Å, which is averaged out in the structure that is given.", "Spin–orbit coupling changes the gap by at most a third, and on average narrows the direct gaps by under a third of the least one, so the bands are taken not to be inverted by it. Its band edges weren't searched for again with spin–orbit coupling, so its gap with that may be too wide.", "In r²SCAN+rVV10, a gap as narrow as this crystal's is often half the real one, or less."]}, "run_times": {"relaxation_and_ground_state": ["The learned potential PET-OMat, first guess at the structure, which DFT may not use (12 atoms): 19 s on 4 vCPUs (AMD EPYC).", "r²SCAN+rVV10 single point (12 atoms, 24 k-points, spin-polarised): 11 min on 4 vCPUs (Intel Xeon).", "r²SCAN+rVV10 single point, 7 runs (spin-polarised): from 45 s (24 atoms, 30 k-points, light settings) to 6.7 min (24 atoms, 40 k-points, light settings) on 16 vCPUs, summing to 17 min.", "r²SCAN+rVV10 relaxation, 2 runs (12 atoms, spin-polarised): 79 s (96 k-points, 2 steps) and 5.9 min (60 k-points, 8 steps) on 16 vCPUs.", "r²SCAN+rVV10 relaxation, 4 runs (24 atoms, spin-polarised): from 42 min to 55 min (both of those: 60 k-points, 2 steps) on 32 vCPUs (Intel Xeon), summing to 3.2 h.", "r²SCAN+rVV10 single point (12 atoms, 60 k-points, light settings): 34 s on 4 vCPUs (Intel Xeon).", "r²SCAN+rVV10 single point, 8 runs (spin-polarised, light settings): from 15 s (24 atoms, 30 k-points) to 75 s (24 atoms, 40 k-points) on 16 vCPUs, summing to 6.7 min.", "r²SCAN+rVV10 relaxation, with its SCF unconverged, 4 runs (24 atoms, spin-polarised): from 11 min (24 k-points) to 29 min (60 k-points) on 16 vCPUs (Intel Xeon), summing to 78 min.", "r²SCAN+rVV10 single point with band energies, 3 runs (24 atoms, spin-polarised): from 75 s (18 k-points, bands at 13 k-points) to 5.8 min (60 k-points, bands at 45 k-points) on 16 vCPUs, summing to 8.9 min.", "r²SCAN+rVV10+SOC single point with band energies (24 atoms, 18 k-points, bands at 13 k-points): 4.6 min on 16 vCPUs (Intel Xeon).", "Together these used 135 vCPU-hours."]}}